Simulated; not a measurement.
{"formula": "YFeCuSi2", "space_group": "I-4m2", "property": "a calculation that gave no result", "of": {"calculation": "a search for hops in a learned potential", "settings": {"ion": "Si", "by": "vacancy"}}, "method": {"name": "a search for hops in a learned potential, for the crystal as relaxed in r²SCAN", "program": "UPET 0.3.1, and the DFT code"}, "notes": ["The remaining notes are on the crystal's structure and ground state.", "r²SCAN puts the magnetic metals Cr, Fe and Co too low in energy beside many of their compounds, so one that has been made can seem unstable, most of all where that element is among its competing phases.", "r²SCAN can give a metal moments that are too large, or that the real one lacks, and can choose the wrong order."], "structure": {"cell": {"a": 3.986, "c": 9.792}, "sites": [["Y", "2a", 0, 0, 0], ["Fe", "2c", 0, 0.5, 0.25], ["Cu", "2d", 0, 0.5, 0.75], ["Si", "4e", 0, 0, 0.3764]], "relaxed_in": "r²SCAN", "starting_structure": "a calculated one from the Open Quantum Materials Database"}, "ground_state": {"method": "r²SCAN", "program": "dft", "energy_above_hull_meV_per_atom": 22, "magnetic_order": "antiferromagnetic"}, "notes_on_the_results": {"notes": ["No barrier is given for Si by vacancies, since the lowest path that was found between Si's own sites needs a hop of 3.75 Å, while Cu's lie 2.35 Å from them, so that a cycle of jumps through those, which isn't tried, may be lower. So DFT had no sound path to calculate. The search ran in the learned potential PET-OMat, in a supercell of 80 atoms that repeats every 11.3 Å, with the crystal's lattice held. The vacancy and its saddles were then relaxed again in a cell of 320 atoms (15.9 Å), whose energies are given. Energies are counted from the vacancy's lowest form. The lowest hops are one of 2.42 Å along c, with its saddle at 0.57 eV; one of 3.75 Å along ⟨221⟩, at 3.41 eV; one of 3.99 Å along a, at 4.30 eV; another of 3.99 Å along a, at 4.37 eV. Of 5 candidate hops, 4 were followed to a saddle. The search dropped 1 of the 5 beforehand, for lying over about 5 eV halfway or for sliding to another resting place. As the potential relaxes them, without DFT, the hops that it followed to a saddle cross the crystal in all three directions at 3.41 eV, which fails a check and may be far off. That figure doesn't count as a value. Every barrier, place, length and energy here, but the perfect crystal's, comes from structures that the learned potential relaxed and DFT didn't. Within one search, any second potential only recalculates the energies, with no atom moved, and its figures aren't given here."]}, "run_times": {"this_calculation": ["The learned potential PET-OMat, relaxations and nudged elastic bands for a vacancy's hops, then single points of the smaller cell in MACE-MPA-0 (79 atoms, at least 4 paths, minima and saddles relaxed again with 319 atoms): 2.3 min on 16 vCPUs (Intel Xeon)."]}}